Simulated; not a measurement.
{"formula": "Ga2O3", "space_group": "C2/m", "property": "point defect", "of": {"defect": "interstitial Pt"}, "method": {"name": "DD-RSH-CAM supercell at one k-point, with the atoms relaxed from where r²SCAN left them after a search in PBEsol, and corrected for its size", "program": "VASP 6.6.1, with our DFT code for the band gap and the permittivities, and pydefect 0.10.1 for the correction", "known_error": "Only four levels of V to Ni in semiconductors were checked, which were 0.5 eV from measured ones on average and up to 1.2; those tests had no relaxation in the hybrid and no 4d or 5d guest. This method failed a later check on impurities of many sorts, though it would have passed without the cases in Ge. It missed 6 of 24 measured levels, and we allowed at most a fifth. With each missed one put at a band edge, it was off by 19% of the gap on average, and a guess of mid-gap by 28%. That leaves out 82 more, which it hadn't settled or hadn't been run for. Of the 17 in hosts other than Ge it missed 3, and was off by 14%, against that guess's 25%."}, "notes": ["Charges from +5 to 0 were calculated, in a supercell of 80 atoms whose images lie 9.5 Å apart. There, at one mean-value k-point, away from Γ, VASP relaxed 40 defect structures with PBEsol, and then, with r²SCAN, the best at each charge that the defect held. A relaxation stops, often at its first step in the second functional, once it is predicted to gain under 4 meV more in the first or 8 meV in the second, and that gain is counted. One that runs out of steps may have up to 50 meV left. The size correction (after Kumagai and Oba) uses a static permittivity of 10.0 to 12.4 by axis.", "Each charge's spin was chosen at a k-point that splits degenerate levels, and in PBEsol unless another came close there, so a higher one may be the true one. Only its likeliest places were calculated, so a lower one may have been missed. Only the nearest neighbours are listed, so longer bonds may be left out.", "Spin–orbit coupling is left out, though it is strong in the 5d shell of Pt, so any level or spin that involves that shell is less sure.", "The remaining notes are on the crystal's structure and ground state.", "The gap in r²SCAN is typically 20 to 30% too narrow, by our tests."], "caution": "Some of these results are doubtful; see the notes after them.", "values": {"stable_charges": null, "transition_levels": null}, "structure": {"cell": {"a": 12.255, "b": 3.039, "c": 5.808, "beta": 103.81}, "sites": [["Ga", "4i", 0.0905, 0, 0.2948], ["Ga", "4i", 0.3413, 0, 0.1855], ["O", "4i", 0.1642, 0, 0.6092], ["O", "4i", 0.1733, 0, 0.0635], ["O", "4i", 0.4963, 0, 0.7562]], "relaxed_in": "r²SCAN", "starting_structure": "a measured one from the Crystallography Open Database"}, "ground_state": {"method": "r²SCAN", "program": "our DFT code", "energy_above_hull_meV_per_atom": 0, "magnetic_order": "none"}, "notes_on_the_results": {"notes": ["The defect's levels aren't settled, since at a charge of +4 the whole cell rearranged. Started from the same rearrangement, the perfect supercell gains nothing that matters in PBEsol, so the rearrangement is the defect's own, and reaches too far for this cell. The study goes on without counting those runs of the defect, so none of the numbers below is settled.", "VASP then relaxed the perfect cell and seven of the defect's structures in DD-RSH-CAM, on the same lattice. The perfect cell's atoms moved by up to 0.05 Å, which gained 0.13 eV, and the defect's structures were given the same moves beforehand. The valence-band top is the perfect cell's highest level, moved by r²SCAN's step from its k-point to the true top. The gap of 5.73 eV is DD-RSH-CAM's by our DFT code on r²SCAN's structure, plus the 0.06 eV by which relaxing widened it at the cell's k-point. DD-RSH-CAM's share of exact exchange falls from 100% at short range to 26% at long range, which is the inverse of the crystal's electronic permittivity, and is half way between at 0.3 Å.", "As the Fermi level rises through the gap, the defect's charge goes from +5 to +4, then +2, then 0. (+5/+4) lies 0.36 eV above the valence-band top and 5.37 eV below the conduction-band bottom. (+4/+2) lies 2.80 eV above the valence-band top and 2.93 eV below the conduction-band bottom. It takes more than one electron at once (negative U), and there the charge +3 lies 1.09 eV higher. (+2/0) lies 3.59 eV above the valence-band top and 2.14 eV below the conduction-band bottom. It takes more than one electron at once, but there the charge +1 lies 0.06 eV higher, so near that a negative U isn't shown.", "Counting from the valence-band top, the study from r²SCAN's energies, in HSE06's gap of 4.2 eV, has (+4/+2) at 1.84 eV; (+2/0) at 2.39 eV. That puts (+4/+2) 2.34 eV and (+2/0) 1.79 eV below HSE06's conduction-band bottom.", "At a charge of +4, it has 6 O at 1.98 Å, and 2 Ga atoms have moved 1.5 Å away from it. At a charge of +5, with one unpaired electron and 81% of the atoms' spin on one O, it has 6 O at 1.94 to 1.99 Å, and 2 Ga atoms have moved 1.5 to 1.6 Å away from it. At a charge of +2, it has 4 O at 1.95 to 2.06 Å. At a charge of 0, it has 2 O at 1.95 to 2.01 Å.", "The defect's own relaxation in DD-RSH-CAM gained 0.52 eV at +5, 0.28 eV at +4, 0.21 eV at +3, 0.27 eV at +2, 0.14 eV at +1 and 0.15 eV at 0.", "At a charge of 0 the defect can capture a hole from the valence-band top, which frees 3.53 eV. Its luminescence isn't settled, since its levels aren't, so these numbers are only for information. The atoms then move, by 3.3 amu^½ Å in mass-weighted distance, and give 1.16 eV to phonons, so the emission peaks at 2.37 eV. Of that relaxation, 0.37 eV is the correction for the cell's size, mostly for the ions' polarisation beyond it. The motion and its forces are only those within the cell. By the forces that set off that motion, the phonons' mean energy is 57 meV, and so the Huang–Rhys factor is 20. That makes the band 0.60 eV wide at half its height in the cold, and 0.68 eV at 300 K. The two states' parabolas cross 1.2 eV up, which is the classical barrier to capture without light. Any error in DD-RSH-CAM's gap passes into these energies. This capture is at the level (+1/0), 3.53 eV above the valence-band top and 2.20 eV below the conduction-band bottom. That isn't among the levels above, since the state at a charge of +1 misses being stable by 0.06 eV where it comes nearest. In that state, with one unpaired electron and 68% of the atoms' spin on one Pt, it has 2 O at 1.98 Å.", "At a charge of +4 at least one starting structure didn't settle, or rearranged the whole cell, and is left out. Where Pt has a partly filled d or f shell, its levels are less sure, since its starting structures and spins come from semilocal functionals, and a hybrid too can misplace such a shell. No run was made at a negative charge, since the search stops where PBEsol shows no level of the defect's own for more electrons, so such a state isn't ruled out. At a charge of +5 the correction for the cell's size is 5.2 eV. It takes the charge as a point, and hasn't been tested here at so high a charge, so what rests on that state is less sure than usual.", "These further numbers aren't settled. Another state at a charge of +4 isn't counted, since the whole cell rearranged before the hybrid's own relaxation. If it is counted, then by DD-RSH-CAM's own states, at +5, +4, +3, +2, +1 and 0, (+4/+2) lies 2.63 eV below the conduction-band bottom.", "No functional gave this defect settled charges or levels, so there are none to compare.", "Across a series of dopants between the atoms in this crystal, r²SCAN, HSE06 and DD-RSH-CAM mostly agree on the trend of the levels that all three give as values. Among 9 dopants, 30 pairs of those levels have the same charges and lie at least 5% of the gap apart in some functional, and all three put 28 of these pairs in the same order. That leaves out any level that one of them doesn't settle, on which they may agree less. On whether a dopant can turn positive, negative, both or neither anywhere in the gap, they agree for 9 of the 9 whose stable charges all three give."]}, "run_times": {"this_property": ["Our DFT code, r²SCAN DFPT permittivity and Born charges with their ground state (10 atoms, 96 k-points, further k-points of its own for the field's response): 20 s on 4 vCPUs (AMD EPYC 9R45).", "Our DFT code, RPA@r²SCAN dielectric matrix at one q-point with its ground state (10 atoms, 6 k-points, 943 empty bands, 150 eV screening cutoff): 6 s on 16 vCPUs (AMD EPYC).", "Our DFT code, DD-RSH-CAM single point (10 atoms, 72 k-points): 25 s on 16 vCPUs (AMD EPYC).", "Our DFT code, DD-RSH-CAM's screened stand-in single point with band energies (10 atoms, 72 k-points, bands at 5 k-points): 52 s on 16 vCPUs (AMD EPYC).", "Our DFT code, r²SCAN single point (10 atoms, 96 k-points): 14 s on 4 vCPUs (Intel Xeon).", "Our DFT code, HSE06 single point with band energies (10 atoms, 72 k-points, bands at 5 k-points): 32 s on 16 vCPUs (Intel Xeon).", "Our DFT code, r²SCAN single point with band energies (10 atoms, 200 k-points, bands at 4 k-points): 5 s on 4 vCPUs (Intel Xeon).", "Our DFT code, r²SCAN DFPT Γ-point phonons, permittivity and Born charges with their ground state (10 atoms, 96 k-points, further k-points of its own for the field's response): 20 s on 16 vCPUs (Intel Xeon).", "pydefect, finite-size charge corrections, 46 runs: 2 to 4 s each on 4 vCPUs, summing to 1.9 min.", "Its runs, timed or not, include those on the perfect crystal, and the semilocal search for the defect's structures."]}}